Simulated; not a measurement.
{"formula": "ZrTiSbAs", "space_group": "P-6m2", "property": "plasma frequency and Fermi velocity", "method": {"name": "r²SCAN", "program": "The DFT code and BoltzTraP2 26.3.1", "known_error": "In our tests on 28 metals, its plasma frequencies missed the measured ones by 13% in the median and were mostly too high, most of all in the magnets Fe and FeSn, at 1.7 and 2.6 times the measured."}, "notes": ["BoltzTraP2 interpolated the bands from 1664 irreducible k-points. The sums over the Fermi surface are at 300 K, without spin–orbit coupling. The plasma frequency is Drude's, unscreened. All electrons are taken to have one mean free path λ, which isn't calculated. Correlations that make electrons heavier are left out."], "values": {"plasma_frequency_eV": 2.11, "rms_fermi_velocity_1e5_m_per_s": 3.09, "resistivity_times_mean_free_path_1e-16_ohm_m2": 36.9, "lowest_plasma_frequency_eV": 1.74, "highest_plasma_frequency_eV": 2.28, "resistivity_times_mean_free_path_along_best_axis_1e-16_ohm_m2": 32.1, "resistivity_times_mean_free_path_along_worst_axis_1e-16_ohm_m2": 53.1}, "structure": {"cell": {"a": 3.844, "c": 12.968}, "sites": [["Zr", "2g", 0, 0, 0.3507], ["Ti", "2h", "1/3", "2/3", 0.1367], ["Sb", "1a", 0, 0, 0], ["Sb", "1d", "1/3", "2/3", 0.5], ["As", "2i", "2/3", "1/3", 0.2344]], "relaxed_in": "r²SCAN", "starting_structure": "a calculated one from the Open Quantum Materials Database"}, "ground_state": {"method": "r²SCAN", "program": "dft", "energy_above_hull_meV_per_atom": 7, "magnetic_order": "none"}, "notes_on_the_results": {"notes": ["The plasma frequency is 2.28 eV in the ab plane and 1.74 along c, with a root mean square of 2.11. On their own k-mesh, these sums have 0.37 states per eV and atom at the Fermi level.", "The resistivity times λ is 32.1 × 10⁻¹⁶ Ω m² in the ab plane and 53.1 along c, with a harmonic mean of 36.9."]}, "run_times": {"this_property": ["r²SCAN single point with band energies, 2 runs (8 atoms, 300 k-points): 19 s (bands at 57 k-points) and 27 s (bands at 99 k-points) on 4 vCPUs (AMD EPYC).", "r²SCAN single point with band energies, 7 runs (8 atoms, 300 k-points): from 12 s (bands at 320 k-points) to 41 s (bands at 1,664 k-points) on 16 vCPUs (AMD EPYC), summing to 2.5 min.", "BoltzTraP2, band interpolation and Boltzmann transport, 5 runs (8 atoms, 8 bands): from 3 s (57 irreducible k-points) to 26 s (1,664 irreducible k-points) on 4 vCPUs (AMD EPYC), summing to 43 s.", "Together these used 46 vCPU-minutes."]}}